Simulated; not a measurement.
{"formula": "C24H18N4", "space_group": "P-1", "property": "effective masses", "method": {"name": "r²SCAN+rVV10 without spin–orbit coupling or phonons, as the bare bands' conductivity masses, averaged over each edge's carriers at 300 K", "program": "The DFT code and BoltzTraP2 26.3.1"}, "notes": ["A carrier's mass is the harmonic mean over directions.", "The distance to the next band is the least at one k-point, among the states within 0.1 eV of the edge.", "A density-of-states mass gives the effective density of states at 300 K, and can lie under the conductivity mass where a band isn't parabolic.", "Values are capped at 50 mₑ. A heavier mass is only rough, and the interpolation's noise can make it far too light.", "Coordinates of k are in the reciprocal axes of the conventional cell.", "The remaining notes are on the crystal's structure and ground state.", "In a crystal of molecules, the gap in r²SCAN+rVV10 was typically 35 to 45% narrower than by G₀W₀ in our tests."], "caution": "Some of these results are doubtful; see the notes after them.", "values": {"electron_mass_mₑ": 3.0, "electron_masses_by_direction_mₑ": {"at 11° from [110]": 1.4, "at 4° from [1−10]": 3.9, "at 2° from the normal to the ab plane": "over 50"}, "electron_density_of_states_mass_mₑ": 4.0, "effective_density_of_conduction_states_at_300_K_per_cm3": 2e+20, "conduction_bottom_at": "zone-boundary point k = (−0.5, 0.5, 0.5)", "distance_to_the_next_conduction_band_eV": 0.75, "hole_mass_mₑ": 14, "hole_masses_by_direction_mₑ": {"at 20° from the normal to the bc plane": 8.7, "at 7° from [1−1−1]": 12, "at 18° from [01−1]": "over 50"}, "hole_density_of_states_mass_mₑ": 11, "effective_density_of_valence_states_at_300_K_per_cm3": 8.6e+20, "valence_top_at": "zone-boundary point k = (0.5, 0, 0)", "distance_to_the_next_valence_band_eV": 0.11}, "structure": {"cell": {"a": 6.087, "b": 6.957, "c": 10.26, "alpha": 90.67, "beta": 91.97, "gamma": 94.43}, "sites": [["C", "2i", 0.0186, 0.2476, 0.4595], ["C", "2i", 0.0722, 0.4272, 0.2209], ["C", "2i", 0.1104, 0.7012, 0.762], ["C", "2i", 0.1394, 0.7911, 0.6417], ["C", "2i", 0.2028, 0.3727, 0.4407], ["C", "2i", 0.2297, 0.464, 0.3216], ["C", "2i", 0.284, 0.8745, 0.1041], ["C", "2i", 0.3052, 0.1694, 0.7968], ["C", "2i", 0.3355, 0.9224, 0.6217], ["C", "2i", 0.3573, 0.983, 0.2135], ["C", "2i", 0.397, 0.2763, 0.9031], ["C", "2i", 0.4307, 0.0376, 0.7359], ["H", "2i", 0.0071, 0.8225, 0.4481], ["H", "2i", 0.0934, 0.4985, 0.1282], ["H", "2i", 0.121, 0.891, 0.0606], ["H", "2i", 0.1396, 0.1918, 0.7609], ["H", "2i", 0.2328, 0.7274, 0.841], ["H", "2i", 0.2535, 0.0835, 0.2574], ["H", "2i", 0.3251, 0.4, 0.5194], ["H", "2i", 0.3064, 0.3852, 0.9497], ["H", "2i", 0.3721, 0.5642, 0.3075], ["N", "2i", 0.4014, 0.7454, 0.0464], ["N", "2i", 0.4108, 0.9334, 0.5054]], "relaxed_in": "r²SCAN+rVV10", "starting_structure": "a measured one from the Crystallography Open Database"}, "ground_state": {"method": "r²SCAN+rVV10", "program": "dft", "energy_above_hull_meV_per_atom": 236, "magnetic_order": "none"}, "notes_on_the_results": {"notes": ["Electrons, whose edge lies at the zone-boundary point k = (−0.5, 0.5, 0.5): 1.38 mₑ at 11° from [110], 3.94 at 4° from [1−10] and 54 at 2° from the normal to the ab plane, with a harmonic mean of 3.00. Their density-of-states mass, with all bands and valleys, is 3.96 mₑ. At the edge's own wavevector, the next band lies 0.99 eV higher. Among the states within 0.1 eV of the edge, that vertical distance falls to about 0.75 eV.", "Holes, whose edge lies at the zone-boundary point k = (0.5, 0, 0): 8.68 mₑ at 20° from the normal to the bc plane, 11.5 at 7° from [1−1−1] and 73 at 18° from [01−1], with a harmonic mean of 13.9. Their density-of-states mass, with all bands and valleys, is 10.5 mₑ. At the edge's own wavevector, the next band lies 0.48 eV lower. Among the states within 0.1 eV of the edge, that vertical distance falls to about 0.11 eV.", "HSE06 puts the valence top at Γ, so the holes' masses may differ from these.", "The remaining notes are on the crystal's structure and ground state.", "Its volume ends 7% smaller than in the measured structure from which it began. The calculation leaves out thermal and zero-point expansion."], "on_the_method": {"known_error": "We have no test on crystals of molecules or on bands as narrow as its electrons' and holes', whose masses depend strongly on the functional, and whose real carriers often hop as small polarons."}}, "run_times": {"this_property": ["r²SCAN+rVV10 single point with band energies, 5 runs (46 atoms, 24 k-points): from 12 s (bands at 62 k-points) to 31 s (bands at 320 k-points) on 16 vCPUs (AMD EPYC), summing to 2.0 min.", "BoltzTraP2, band interpolation and Boltzmann transport (46 atoms, 3 bands, 581 irreducible k-points): 5 s on 4 vCPUs (AMD EPYC).", "Together these used 33 vCPU-minutes."]}}